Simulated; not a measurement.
{"formula": "Sr5V3O12F", "space_group": "P6_3/m", "property": "Bader charges", "method": {"name": "r²SCAN, with Bader's analysis of the density", "program": "our DFT code", "known_error": "In our tests on over 100 crystals, our DFT code's and VASP's mean charges of an element differed by 0.01 e in the median, and by about 0.3 e at most, in perchlorates, where our DFT code's match a calculation with all the electrons."}, "notes": ["A Bader charge is not an oxidation state: in a salt it's usually smaller, and in an alloy it also counts how the atoms share the space.", "Our own script averages the atoms' charges, and gives any maximum of the density on a bond between two like atoms of a non-metal or metalloid to those atoms.", "The remaining notes are on the crystal's structure and ground state.", "In our tests on thirteen oxides of pentavalent V, the gap in r²SCAN was from 13% narrower than the measured one to 30% wider, and more often wider."], "structure": {"cell": {"a": 10.008, "c": 7.43}, "sites": [["Sr", "4f", "1/3", "2/3", 0.0011], ["Sr", "6h", 0.0097, 0.2494, 0.25], ["V", "6h", 0.3991, 0.3678, 0.25], ["O", "6h", 0.1656, 0.6825, 0.25], ["O", "6h", 0.5297, 0.1268, 0.25], ["O", "12i", 0.0918, 0.3411, 0.5675], ["F", "2a", 0, 0, 0.25]], "relaxed_in": "r²SCAN", "starting_structure": "a calculated one from the Materials Project"}, "values": {"mean_charges_e": {"Sr": 1.67, "V": 2.22, "O": -1.18, "F": -0.86}, "mean_basin_volumes_Å3": {"Sr": 17.0, "V": 7.5, "O": 16.3, "F": 19.3}}, "ground_state": {"method": "r²SCAN", "program": "our DFT code", "energy_above_hull_meV_per_atom": 0, "magnetic_order": "none"}, "run_times": {"this_property": ["Our DFT code, r²SCAN single point with Bader charges (42 atoms, 80 k-points): 18 s on 16 vCPUs (AMD EPYC)."]}}